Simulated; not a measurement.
{"formula": "HfMo2O8", "space_group": "C2/c", "property": "thermal expansion", "method": {"name": "the quasi-harmonic approximation to first order (Grüneisen's relation), by finite displacements in r²SCAN", "program": "The DFT code for the forces and stresses, with our own scripts for the phonons and their sums", "known_error": "In our test of r²SCAN on 31 insulators without moments, mostly simple and all bonded in three dimensions, the mean coefficient near 300 K was typically 9% from the measured one, and nine in ten were within 20%, while the seven whose axes were compared, all uniaxial, were typically 1 × 10⁻⁶/K off along an axis and 4 at worst, which a crystal that expands more may exceed."}, "notes": ["The phonons are frozen waves at 3 special wavevectors, in supercells of up to 88 atoms, with the crystal pulled and pushed by up to 0.8%.", "The modes and the stiffness are kept as at 0 K, so above 300 K a real crystal's coefficient usually rises further than these do.", "The full quasi-harmonic approximation, which lets the crystal soften as it swells and here, as a simplification, takes each frequency as a straight line in the strain, tends to overshoot in insulators.", "The listed modes are at the volume of 0 K, and their Grüneisen parameters are for pressure from all sides. A single mode's is less sure than a group's, above all at a low frequency.", "Left out are defects, melting and other changes of phase, and any anharmonicity beyond the modes' shift with strain.", "A mean coefficient is over the directions, and at one temperature unless a range is named. The bulk moduli are Reuss's bound. Those at 0 and 300 K are the static lattice's at those temperatures' volumes, so they have only the softening that comes from swelling. The modes are grouped by frequency, and their Grüneisen parameters are weighted by heat capacity. Those, the thermal pressures and any compliances are at the volume of 0 K with zero-point motion, and the mean coefficient is the thermal pressure over three times the modulus there.", "Wavevectors q are in the reciprocal axes of the conventional cell.", "The values leave out spin–orbit coupling.", "The remaining notes are on the crystal's structure and ground state.", "In a wide-gap oxide of Ti, V, Nb, Ta, Mo or W, the gap in r²SCAN is typically 0 to 15% below the measured edge of absorption, by our tests."], "caution": "Some of these results are doubtful; see the notes after them.", "values": {"mean_linear_expansion_at_300_K_1e-6_per_K": 6.2, "expansion_by_axis_at_300_K_1e-6_per_K": {"a": -3.4, "b": 16.1, "c": 9.7}, "principal_expansions_at_300_K_1e-6_per_K": [-7.3, 9.7, 16.1], "mean_linear_expansion_by_temperature_1e-6_per_K": {"100 K": 2.7, "200 K": 5.0, "300 K": 6.2, "400 K": 6.8, "500 K": 7.2, "700 K": 7.5, "1000 K": 7.8, "1300 K": null}, "mean_linear_expansion_from_300_to_1000_K_1e-6_per_K": 7.3, "fully_quasi_harmonic_expansion_at_300_K_1e-6_per_K": 6.4, "mean_gruneisen_parameter_at_300_K": 0.77, "mean_frequency_by_third_of_the_modes_cm-1": {"lowest": 138, "middle": 333, "highest": 735}, "gruneisen_parameter_by_third_of_the_modes": {"lowest": 0.8, "middle": 0.8, "highest": 0.7}, "part_of_mean_expansion_by_third_of_the_modes_1e-6_per_K": {"lowest": 2.8, "middle": 2.3, "highest": 1.1}, "thermal_pressure_at_300_K_MPa_per_K": 1.8, "zero_point_swelling_percent_of_volume": 0.59, "volume_at_300_K_Å3_per_atom": 13.03, "density_at_300_K_g_per_cm3": 5.77, "static_bulk_modulus_GPa": 99, "bulk_modulus_at_0_K_GPa": 96, "bulk_modulus_at_300_K_GPa": 95, "heat_capacity_at_constant_pressure_at_300_K_J_per_K_mol_atoms": 18.2, "specific_heat_at_300_K_J_per_g_K": 0.402, "calculated_wavevectors": [{"at": "q = (0, 0, 1/4)", "percent_of_zone": 25.0, "modes_as_cm-1_and_gruneisen_parameter": [[38, 0.6], [38, 1.3], [68, -0.8], [70, 0.7], [73, -1.8], [95, 1.0], [97, 1.9], [102, 0.3], [107, 1.1], [127, 1.2], [129, 2.4], [142, 1.6], [145, 1.9], [154, 0.3], [167, -0.2], [169, -0.2], [185, 0.92], [190, 0.98], [192, 1.69], [195, 0.89], [221, -0.06], [226, 0.46], [239, 0.68], [244, 1.22], [261, 0.69], [263, 1.22], [274, 1.41], [294, 1.18], [305, 1.07], [314, 1.33], [315, 0.33], [323, 0.51], [331, -0.03], [341, 0.65], [345, 0.34], [359, 0.4], [361, 1.01], [364, 1.02], [367, 0.97], [385, 0.58], [385, 1.03], [399, 0.28], [401, 1.09], [412, 1.61], [450, 1.09], [455, 1.04], [490, 0.92], [535, 0.61], [577, 0.41], [583, 0.69], [608, 0.68], [684, 0.79], [698, 1.01], [706, 1.04], [743, 0.86], [748, 0.88], [758, 0.89], [765, 0.85], [827, 0.5], [831, 0.44], [860, 0.48], [880, 0.49], [984, -0.32], [999, -0.32], [1018, -0.06], [1025, -0.07]]}, {"at": "q = (1/2, 1/2, −1/4)", "percent_of_zone": 50.0, "modes_as_cm-1_and_gruneisen_parameter": [[47, 1.6], [64, -1.1], [72, -0.6], [84, 1.9], [88, 0.4], [92, 1.9], [104, 1.3], [111, 1.3], [114, 1.8], [124, 1.5], [138, 1.7], [147, 0.4], [153, 0.7], [158, 1.2], [170, 0.5], [175, 1.21], [182, 1.06], [187, -0.19], [189, 0.86], [197, 1.36], [225, 0.2], [236, 0.84], [240, 0.72], [255, 0.83], [265, 0.44], [268, 0.9], [274, 0.97], [289, 1.14], [305, 1.12], [316, 1.88], [322, 0.26], [325, 0.72], [329, 0.47], [338, 0.05], [341, 0.32], [347, 0.42], [356, 0.44], [363, 0.21], [374, 1.31], [386, 0.95], [391, 0.71], [403, 0.71], [410, 1.34], [419, 1.18], [436, 1.21], [453, 1.07], [490, 1.07], [519, 0.67], [572, 0.76], [589, 0.32], [598, 0.7], [621, 0.92], [683, 0.86], [700, 0.89], [708, 1.12], [742, 0.86], [753, 0.86], [794, 0.69], [835, 0.5], [848, 0.38], [875, 0.46], [896, 0.46], [999, -0.16], [1013, -0.11], [1015, -0.17], [1019, -0.16]]}, {"at": "q = (1, 0, −1/4)", "percent_of_zone": 25.0, "modes_as_cm-1_and_gruneisen_parameter": [[48, -3.3], [59, -1.4], [73, 0.6], [81, 0.7], [89, -1.0], [95, 0.9], [115, 1.7], [117, 1.2], [122, 1.4], [126, 1.5], [136, 2.4], [142, 1.2], [154, 1.2], [162, 0.8], [171, 1.32], [179, 0.38], [182, -0.19], [189, 1.41], [196, 0.19], [197, 1.22], [231, 0.59], [239, 0.33], [240, 0.53], [245, 0.18], [262, 1.41], [272, 0.57], [273, -0.05], [283, 1.04], [307, 2.15], [318, 0.05], [326, 0.66], [333, 0.39], [336, 0.08], [338, 0.97], [357, 0.29], [366, 1.19], [370, 1.05], [374, 0.35], [377, 0.55], [382, 0.46], [394, 0.94], [397, 0.83], [399, 1.55], [409, 1.14], [423, 1.3], [438, 1.06], [486, 1.22], [503, 0.83], [579, 0.79], [584, 0.64], [600, 0.54], [604, 0.75], [682, 0.95], [692, 0.69], [715, 0.99], [719, 1.06], [748, 0.9], [808, 0.67], [841, 0.53], [846, 0.57], [892, 0.38], [925, 0.45], [988, -0.29], [990, -0.3], [1022, -0.06], [1028, -0.12]]}]}, "measured": ["Measured on HfMo2O8 (trigonal, P-31c): linear thermal expansion coefficient 90.1 10⁻⁶/K (along c, 298 to 473 K).", "Measured on HfMo2O8 (trigonal, P-31c): linear thermal expansion coefficient -6.6 10⁻⁶/K (along a, 298 to 973 K).", "Measured on HfMo2O8 (trigonal (α), P-31c): linear thermal expansion coefficient -6.42 10⁻⁶/K (powder, along a, 298 to 973 K, X-ray diffraction).", "Measured on HfMo2O8 (trigonal (α), P-31c): linear thermal expansion coefficient 56.6 10⁻⁶/K (powder, along c, 298 to 973 K, X-ray diffraction).", "Measured on HfMo2O8 (trigonal, P-31c): linear thermal expansion coefficient 53.1 10⁻⁶/K (along c, 298 to 973 K)."], "structure": {"cell": {"a": 11.453, "b": 7.882, "c": 7.444, "beta": 122.28}, "sites": [["Hf", "4e", 0, 0.0192, 0.25], ["Mo", "8f", 0.2179, 0.278, 0.7577], ["O", "8f", 0.0931, 0.1127, 0.58], ["O", "8f", 0.1333, 0.4629, 0.6639], ["O", "8f", 0.1451, 0.2034, 0.2873], ["O", "8f", 0.1534, 0.1644, 0.9381]], "relaxed_in": "r²SCAN", "starting_structure": "a calculated one from the Materials Project"}, "ground_state": {"method": "r²SCAN", "program": "dft", "energy_above_hull_meV_per_atom": 0, "magnetic_order": "none"}, "notes_on_the_results": {"notes": ["As a check, a set that samples the zone more coarsely (one special wavevector, in a supercell of 44 atoms) gives a mean coefficient of 6.3 × 10⁻⁶/K and a mean Grüneisen parameter of 0.78, both at 300 K. In one direction the two sets' coefficients differ by up to 2.0 × 10⁻⁶/K. Both sets were chosen by the learned potentials PET-OMAD and PET-MAD, which give 8.4 and 10.5 × 10⁻⁶/K for the mean coefficient at 300 K, on structures that the potentials relaxed and DFT didn't.", "By 1300 K its length in one direction has changed by over 1.7%, beyond which this first-order theory isn't trusted. At face value, and if the crystal stays solid, its mean coefficient is 7.8 × 10⁻⁶/K at 1300 K, which isn't counted as a result.", "In the coarser set of wavevectors, the Grüneisen parameters of the groups of modes differ by up to 0.03, and their mean frequencies by up to 2%.", "Modes with a negative Grüneisen parameter cancel 8% of what the rest adds to the mean coefficient. In the coarser set that share is 6%.", "In so low a symmetry the expansion's principal directions needn't be the cell's axes. That of the lowest coefficient lies at 28° to a, 90° to b and 86° to c, and that of the highest at 90° to a, 0° to b and 90° to c. At the rate that holds at 300 K, β changes by +0.34° for each 1000 K.", "In DFT the crystal has no imaginary mode at the wavevectors that were calculated for these numbers, near the volume that zero-point motion gives it. It is stable throughout the zone in the learned potentials PET-OMAD, PET-MAD and PET-OMat, on structures that the potentials relaxed and DFT didn't.", "A separate calculation of its harmonic spectrum, by frozen waves, found no imaginary mode at its own wavevectors."]}, "run_times": {"this_property": ["The learned potential PET-OMAD, relaxation, and quasi-harmonic phonons in supercells (22-atom unit cell): 3.4 min on 16 vCPUs (AMD EPYC).", "The learned potential PET-MAD, relaxation, and quasi-harmonic phonons in supercells (22-atom unit cell): 3.7 min on 16 vCPUs (AMD EPYC).", "The learned potential PET-OMat, relaxation, and quasi-harmonic phonons in supercells (22-atom unit cell): 3.5 min on 16 vCPUs (AMD EPYC).", "r²SCAN single point, 64 runs (22 atoms, 80 k-points): 18 to 30 s each on 4 vCPUs (AMD EPYC), summing to 26 min.", "r²SCAN single point, 800 runs: from 22 s (44 atoms, 30 k-points) to 1.7 min (88 atoms, 16 k-points) on 16 vCPUs, summing to 9.9 h.", "Together these used 163 vCPU-hours."]}}